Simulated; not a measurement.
{"formula": "LaSbS2Br2", "space_group": "P2_1/c", "property": "point defect", "of": {"defect": "Br on S's site", "site": ["S", "4e", 0.1644, 0.0703, 0.8121]}, "method": {"name": "HSE06 supercell at one k-point, with the atoms held where r²SCAN+rVV10 left them after a search in PBEsol, and corrected for its size, with a higher spin's energy counted from its closed shell's by a second code", "program": "VASP 6.6.1, with our DFT code for the band gap and the permittivities, our DFT code for the energy of a higher spin against its closed shell, and pydefect 0.10.1 for the correction", "known_error": "This sort of defect wasn't checked systematically, but donors' levels deeper than 0.1 eV were 0.3 eV from measured ones on average, and anion vacancies' 0.5 eV. None of those checks against measurement had a state whose energy was counted from its closed shell's by a second code, as one is here."}, "notes": ["Charges from +1 to −1 were calculated, in a supercell of 96 atoms whose images lie 12.7 Å apart. There, at one mean-value k-point, away from Γ, VASP relaxed 13 defect structures with PBEsol, and then, with r²SCAN+rVV10, the best at each charge that the defect held. A relaxation stops, often at its first step in the second functional, once it is predicted to gain under 4 meV more in the first or 8 meV in the second, and that gain is counted. One that runs out of steps may have up to 50 meV left. The size correction (after Kumagai and Oba) uses a static permittivity of 9.7 to 13.4 by axis. Of three sites it is on the one that is lowest at a charge of +1, by 0.26 and 0.45 eV in PBEsol. Its other charges were started only there, and on another site its levels may differ. Of the four sites that S has, only three were calculated.", "The remaining notes are on the crystal's structure and ground state.", "The gap in r²SCAN+rVV10 is typically 20 to 30% too narrow, by our tests."], "caution": "Some of these results are doubtful; see the notes after them.", "structure": {"cell": {"a": 8.796, "b": 9.226, "c": 17.235, "beta": 104.43}, "sites": [["La", "4e", 0.1125, 0.1307, 0.2354], ["La", "4e", 0.3775, 0.6239, 0.256], ["Sb", "4e", 0.2277, 0.6584, 0.9462], ["Sb", "4e", 0.2328, 0.0464, 0.9569], ["S", "4e", 0.0287, 0.6498, 0.4492], ["S", "4e", 0.1613, 0.6699, 0.8017], ["S", "4e", 0.1644, 0.0703, 0.8121], ["S", "4e", 0.4262, 0.6481, 0.4483], ["Br", "4e", 0.0532, 0.617, 0.1261], ["Br", "4e", 0.3375, 0.5668, 0.6573], ["Br", "4e", 0.3419, 0.1801, 0.6647], ["Br", "4e", 0.4223, 0.1208, 0.3685]], "relaxed_in": "r²SCAN+rVV10", "starting_structure": "a measured one from the Crystallography Open Database"}, "values": {"host_band_gap_eV": 2.99, "stable_charges": null, "transition_levels": [{"charges": "+1/0", "above_valence_band_eV": 2.26, "below_conduction_band_eV": 0.72}, {"charges": "0/-1", "above_valence_band_eV": null, "below_conduction_band_eV": null}]}, "ground_state": {"method": "r²SCAN+rVV10", "program": "our DFT code", "energy_above_hull_meV_per_atom": 0, "magnetic_order": "none"}, "notes_on_the_results": {"notes": ["VASP then ran HSE06 on four of the defect's structures and on the perfect cell, with the atoms held. Those are the states that were stable in r²SCAN or might become so, and the hybrid hasn't tested any other charge. The valence-band top is the perfect cell's highest level, moved by r²SCAN's step from its k-point to the true top, and the gap of 3.0 eV is HSE06's by our DFT code. These values leave out spin–orbit coupling, which narrows the ground state's gap by 0.07 eV.", "The study in r²SCAN has these doubts. At a charge of −1, but for the move of the conduction-band bottom to HSE06's, electrons are bound hardly more deeply than in the perfect crystal, if at all, and may lie on the host. So that charge isn't counted. By this method an electron also traps itself in the perfect crystal, by 0.49 eV, so no more than the rest of its depth binds it to the defect. Whether a charge more negative than 0 is stable isn't known, since that turns on an energy that this method can't give. The hybrid ran only on its structures, so a level beside a charge of −1 isn't settled here either.", "As the Fermi level rises through the gap, the defect's charge seems to go from +1 to 0, then −1. (+1/0) lies 2.26 eV above the valence-band top and 0.72 eV below the conduction-band bottom. (0/−1) isn't settled, and came out 2.53 eV above the valence-band top and 0.46 eV below the conduction-band bottom.", "At a charge of +1, it has 1 Sb at 2.80 Å, 3 La at 3.10 to 3.21 Å and 1 S at 3.24 Å, where S had 1 Sb at 2.43 Å, 3 La at 2.93 to 3.04 Å and 1 S at 3.18 Å. At a charge of 0, with one unpaired electron and 70% of the atoms' spin on one Sb, it has 3 La at 2.97 to 3.11 Å, 1 Sb at 3.06 Å, 3 S at 3.20 to 3.57 Å and 3 Br at 3.42 to 3.59 Å, where S had 1 Sb at 2.43 Å, 3 La at 2.93 to 3.04 Å, 3 S at 3.18 to 3.54 Å and 3 Br at 3.45 to 3.62 Å. At a charge of −1, with two unpaired electrons and 63% of the atoms' spin on two Sb, it has 3 La at 2.98 to 3.10 Å, 1 Sb at 3.09 Å, 3 S at 3.19 to 3.52 Å and 3 Br at 3.46 to 3.59 Å, where S had 1 Sb at 2.43 Å, 3 La at 2.93 to 3.04 Å, 3 S at 3.18 to 3.54 Å and 3 Br at 3.45 to 3.62 Å, and 2 Sb atoms have moved 0.6 to 0.7 Å away from the defect's site.", "Where a closed shell's last filled and first empty orbitals lay close in energy and were at least partly localised, our DFT code relaxed it in r²SCAN+rVV10 both without spin and as a triplet. For the charge of −1, where they lay 0.33 eV apart, the triplet was then relaxed in VASP too, and there it lies 0.38 eV lower than the closed shell, and so takes its place. Our DFT code then ran HSE06 on both spins, each held at its own structure in r²SCAN+rVV10. The higher spin's energy is VASP's for the closed shell plus our DFT code's difference, and its atoms' spins are our DFT code's, by Hirshfeld's partition. In HSE06 the triplet at −1 is 0.36 eV lower than the closed shell, and takes its place. No state with opposed spins and no net moment was sought.", "With self-interaction taken out, the study in r²SCAN traps an electron 0.94 eV from the conduction-band bottom, at a charge of 0. Methods can differ by half an eV or more on such a carrier, even on one structure.", "Each charge's spin was chosen at a k-point that splits degenerate levels, and in PBEsol unless another came close there or a triplet was run as above, so a higher one may be the true one. Only the nearest neighbours are listed, so longer bonds may be left out.", "HSE06 often makes so wide a gap too narrow, by a few tenths of an eV or, in the widest, by over 2 eV, so levels may lie further from one edge or both than is given, and one just inside the true gap may be missed."]}, "run_times": {"this_property": ["Our DFT code, r²SCAN single point, 2 runs (48 atoms): 24 s (36 k-points) and 37 s (12 k-points) on 16 vCPUs.", "Our DFT code, r²SCAN single point with band energies, 2 runs (48 atoms, 12 k-points): 36 s (bands at 38 k-points) and 37 s (bands at 37 k-points) on 16 vCPUs (AMD EPYC).", "Our DFT code, HSE06 single point with band energies (48 atoms, 4 k-points, bands at 3 k-points): 15 min on 32 vCPUs (Intel Xeon).", "Our DFT code, r²SCAN single point with band energies (48 atoms, 16 k-points, bands at 4 k-points): 39 s on 16 vCPUs (Intel Xeon).", "Our DFT code, r²SCAN DFPT Γ-point phonons, permittivity and Born charges with their ground state (48 atoms, 12 k-points, further k-points of its own for the field's response): 15 min on 16 vCPUs (Intel Xeon).", "pydefect, finite-size charge corrections, 25 runs: 2 to 4 s each on 4 vCPUs, summing to 70 s.", "Our DFT code, r²SCAN+rVV10 relaxation of a supercell's atoms, to compare its spins (96 atoms, 1 k-point, 3 steps): 2.8 min on 4 vCPUs (Intel Xeon).", "Our DFT code, r²SCAN+rVV10 relaxation of a supercell's atoms, to compare its spins (96 atoms, 1 k-point, spin-polarised, 11 steps): 5.7 min on 16 vCPUs (Intel Xeon).", "Our DFT code, HSE06 single point of a supercell, to compare its spins, 2 runs (96 atoms, 1 k-point): 4.3 min and 7.4 min (spin-polarised) on 4 vCPUs (Intel Xeon).", "Its runs, timed or not, include those on the perfect crystal, and the semilocal search for the defect's structures."]}}